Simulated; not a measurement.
{"material": "Pb(111) on NaTaO₃(010) (orthorhombic perovskite structure)", "family": "metal films on oxides and halides", "design": {"metal": "Pb(111)", "substrate": "NaTaO3(010)"}, "interface": "Pb(111) on NaTaO₃(010) (orthorhombic perovskite structure)", "metal_structure": "fcc", "model": "A clean film on a clean face, at 0 K. It is strained to a common cell with at least six of its atoms to a layer, and never to a smaller one or a multiple of that, even where the two lattices match, so it usually meets the face at many different sites. The work of adhesion is the work to part them, or twice the metal's surface energy if that is less. The contact angle follows from it by the Young–Dupré equation.", "method": "r²SCAN+rVV10 with PAW at 450 eV, in the DFT code. The learned potential PET-MAD searched for the face's reconstruction and the film's placing, and DFT relaxed the lowest that it found, with the ceramic's lower half held and the film's outer layers rigid. There is no dipole correction. The ceramic's surface energy is that of the lowest reconstruction that PET-MAD found in short searches of the face's smallest cell and of larger ones, by r²SCAN+rVV10, with its own PAW datasets and a smooth cutoff centred on 540 eV. It was relaxed on the slab's top, and the underside's share was taken off, so that the value is for a slab with it on both faces. A longer search might lower it. Each material's crystal, the ceramic's surface energy, the metal's and an insulator's band edges were calculated once beforehand, and aren't among this design's timed runs. The crystals and edges are from the DFT code, and a surface energy whose method isn't given above is from the DFT code.", "check_against_measurements": {"summary": "The work of adhesion was compared with published wetting, mostly read at second hand (Harding 1970, Ogino 1973, Li 1992, Gladkikh 2015, and others). Nearly all is of liquid drops, whose works were divided by 0.78, the median ratio of the liquids' measured tensions to the calculated surface energies. On 46 pairs, changes were 0.73 J/m² off, against 0.84 for predicting none, but changes of substrate alone were no better than predicting none, and Fe, Co and Ni on silica came out about 1 J/m² too low. So the least change is supported only for a change of metal. A single contact angle, fitted to all pairs, does better, at 0.60. Pairs that reacted in the laboratory were left out, though some are allowed here, such as Ti on MgO. The angle was not scored, and the height and the barrier are unchecked. Three pairs that were found later, on Y₂O₃ and BaTiO₃, were missed by 0.4 to 0.6 J/m², and leave those figures nearly as they are. Only 16 of the listed crystals were compared, so the rest are unchecked, as are films of Sb, Bi and compounds.", "properties": {"work of adhesion": {"bar": "missed, with an error in a change of 0.73 J/m² where at most 0.45 was allowed, and 73% of signs right where 80% were needed", "least_change_taken_as_resolved": "0.8 J/m²"}}, "failed": {"a work of adhesion's change between two substrates": "an error in a change of 0.68 J/m², against a bar of 0.45 and 0.60 for predicting no change"}}, "warnings": ["This face is polar, so half of its outermost plane was moved to the slab's other side. A real one may be compensated otherwise.", "There is no Hubbard U, and no spin unless the metal is a magnet, so electrons that pass to the oxide's cations are poorly described."], "caution": "Some of these results are doubtful; see the notes after them.", "work_of_adhesion_J_per_m2": null, "work_to_part_J_per_m2": null, "work_to_part_before_sides_relax_J_per_m2": null, "work_to_part_by_PET_MAD_J_per_m2": null, "given_back_as_sides_relax_J_per_m2": null, "contact_angle_degrees": null, "metal_surface_energy_J_per_m2": 0.47, "ceramic_surface_energy_mean_of_both_faces_J_per_m2": 1.21, "first_layer_above_highest_ceramic_atom_angstrom": 2.48, "first_layer_to_nearest_ceramic_atom": {"Pb–Ta": {"least_angstrom": 3.99, "mean_angstrom": 4.77, "film_atoms": 15, "film_atoms_near_the_least": 2, "near_means_within_angstrom": 0.35}, "Pb–O": {"least_angstrom": 2.43, "mean_angstrom": 3.52, "film_atoms": 15, "film_atoms_near_the_least": 2, "near_means_within_angstrom": 0.35}, "Pb–Na": {"least_angstrom": 3.04, "mean_angstrom": 3.52, "film_atoms": 15, "film_atoms_near_the_least": 5, "near_means_within_angstrom": 0.35}}, "in_the_top_angstrom_of_a_cell_of_the_bare_face": "1 Na and 2 O, for the reconstruction under the film", "area_angstrom2": 149.6, "film_principal_strains": [-0.017, -0.0455], "angle_as_laid_between_film_shortest_in_plane_bond_and_face_shortest_repeat_degrees": 18.7, "k_mesh": [2, 2, 1], "electron_barrier_with_HSE06_edges_eV": null, "ceramic_HSE06_gap_on_its_mesh_eV": 4.28, "barrier_range_over_the_middle_atoms_eV": null, "barrier_definition": "The bulk's HSE06 conduction edge, lined up on the electrostatic potential at the slab's middle atoms, less the slab's r²SCAN+rVV10 Fermi level. The range is the span of those atoms' line-ups. That span is between single sites of a thin, relaxed slab, and isn't the mean's error. In 173 test designs the innermost atoms alone moved the mean by at most about 0.25 eV.", "bulk_HSE06_and_r2SCAN_edges_seconds_on_16_CPUs": 293, "crystals": ["NaTaO₃ is indexed in Pnma, with a = 5.504 Å, b = 7.742 Å, c = 5.435 Å, as DFT relaxed it. It started from the Crystallography Open Database's entry 2310716, which PET-MAD relaxed first."], "structure_relaxed_by_PET_MAD": {"cell_angstrom": [[-10.87, 5.504, 0.0], [-5.435, -11.008, 0.0], [0.0, 0.0, 38.6]], "elements": ["Ta", "Ta", "Ta", "Ta", "Ta", "O", "O", "O", "O", "O", "O", "O", "O", "O", "O", "Na", "Na", "Na", "Na", "Na", "Na", "Na", "Na", "Na", "Na", "O", "O", "O", "O", "O", "O", "O", "O", "O", "O", "O", "O", "O", "O", "O", "O", "O", "O", "O", "O", "Ta", "Ta", "Ta", "Ta", "Ta", "Ta", "Ta", "Ta", "Ta", "Ta", "O", "O", "O", "O", "O", "O", "O", "O", "O", "O", "Na", "Na", "Na", "Na", "Na", "Na", "Na", "Na", "Na", "Na", "O", "O", "O", "O", "O", "O", "O", "O", "O", "O", "O", "O", "O", "O", "O", "O", "O", "O", "O", "O", "Ta", "Ta", "Ta", "Ta", "Ta", "Ta", "Ta", "Ta", "Ta", "Ta", "O", "O", "O", "O", "O", "O", "O", "O", "O", "O", "Na", "Na", "Na", "Na", "Na", "Na", "Na", "Na", "Na", "Na", "O", "O", "O", "O", "O", "O", "O", "O", "O", "O", "O", "O", "O", "O", "O", "O", "O", "O", "O", "O", "Ta", "Ta", "Ta", "Ta", "Ta", "Ta", "Ta", "Ta", "Ta", "Ta", "O", "O", "O", "O", "O", "O", "O", "O", "O", "O", "Na", "Na", "Na", "Na", "Na", "Na", "Na", "Na", "Na", "Na", "O", "O", "O", "O", "O", "O", "O", "O", "O", "O", "O", "O", "O", "O", "O", "O", "O", "O", "O", "O", "Ta", "Ta", "Ta", "Ta", "Ta", "Pb", "Pb", "Pb", "Pb", "Pb", "Pb", "Pb", "Pb", "Pb", "Pb", "Pb", "Pb", "Pb", "Pb", "Pb", "Pb", "Pb", "Pb", "Pb", "Pb", "Pb", "Pb", "Pb", "Pb", "Pb", "Pb", "Pb", "Pb", "Pb", "Pb", "Pb", "Pb", "Pb", "Pb", "Pb", "Pb", "Pb", "Pb", "Pb", "Pb", "Pb", "Pb", "Pb", "Pb", "Pb", "Pb", "Pb", "Pb", "Pb", "Pb", "Pb", "Pb", "Pb", "Pb", "Pb", "Pb", "Pb", "Pb", "Pb", "Pb"], "positions_angstrom": [[-9.627, -6.979, 6.962], [-9.627, -1.475, 6.962], [-4.192, -6.979, 6.962], [-4.192, -1.475, 6.962], [-9.627, 4.029, 6.962], [-8.678, -5.856, 5.887], [-8.678, -0.352, 5.887], [-3.243, -5.856, 5.887], [-3.243, -0.352, 5.887], [-14.113, -5.856, 5.887], [-10.575, -2.632, 5.948], [-10.575, 2.871, 5.948], [-5.14, -2.632, 5.948], [-10.575, -8.136, 5.948], [-5.14, -8.136, 5.948], [-7.053, 1.205, 6.636], [-12.488, -4.299, 6.636], [-7.053, -9.802, 6.636], [-7.053, -4.299, 6.636], [-12.488, 1.205, 6.636], [-12.353, -1.523, 5.5], [-1.484, -1.523, 5.5], [-6.918, -1.523, 5.5], [-12.353, -7.027, 5.5], [-6.918, -7.027, 5.5], [-5.636, -5.732, 7.498], [-5.636, -0.229, 7.498], [-11.071, -0.229, 7.498], [-0.201, -0.229, 7.498], [-11.071, -5.732, 7.498], [-8.02, -2.534, 7.484], [-8.02, 2.97, 7.484], [-2.585, -2.534, 7.484], [-8.02, -8.038, 7.484], [-13.454, -2.534, 7.484], [-9.726, -1.62, 9.1], [-9.726, 3.884, 9.1], [-4.291, -1.62, 9.1], [-9.726, -7.124, 9.1], [-4.291, -7.124, 9.1], [-9.244, -4.371, 9.268], [-9.244, 1.133, 9.268], [-3.81, -4.371, 9.268], [-3.81, 1.133, 9.268], [-14.679, -4.371, 9.268], [-10.811, -5.419, 9.435], [-10.811, 0.085, 9.435], [-5.376, -5.419, 9.435], [-5.376, 0.085, 9.435], [-16.246, -5.419, 9.435], [-8.075, -2.694, 9.454], [-8.075, 2.81, 9.454], [-2.64, -2.694, 9.454], [-8.075, -8.197, 9.454], [-13.51, -2.694, 9.454], [-6.566, -3.924, 9.598], [-6.566, 1.579, 9.598], [-12.001, 1.579, 9.598], [-6.566, -9.428, 9.598], [-12.001, -3.924, 9.598], [-6.96, -1.195, 9.819], [-12.394, -6.698, 9.819], [-1.525, -1.195, 9.819], [-6.96, -6.698, 9.819], [-12.394, -1.195, 9.819], [-8.126, -5.342, 11.366], [-8.126, 0.162, 11.366], [-2.691, -5.342, 11.366], [-2.691, 0.162, 11.366], [-13.561, -5.342, 11.366], [-5.452, -2.559, 11.358], [-10.887, -8.063, 11.358], [-10.887, 2.945, 11.358], [-5.452, -8.063, 11.358], [-10.887, -2.559, 11.358], [-10.468, -0.11, 11.372], [-15.902, -5.614, 11.372], [-5.033, -0.11, 11.372], [-10.468, -5.614, 11.372], [-5.033, -5.614, 11.372], [-8.55, -2.819, 11.369], [-8.55, 2.685, 11.369], [-3.115, -2.819, 11.369], [-8.55, -8.323, 11.369], [-13.985, -2.819, 11.369], [-7.011, -1.162, 13.015], [-12.446, -6.666, 13.015], [-1.576, -1.162, 13.015], [-7.011, -6.666, 13.015], [-12.446, -1.162, 13.015], [-6.576, -3.914, 13.015], [-6.576, 1.59, 13.015], [-12.01, 1.59, 13.015], [-6.576, -9.417, 13.015], [-12.01, -3.914, 13.015], [-8.152, -2.752, 13.304], [-8.152, 2.752, 13.304], [-2.717, -2.752, 13.304], [-8.152, -8.256, 13.304], [-13.587, -2.752, 13.304], [-10.87, -5.504, 13.304], [-10.87, -0.0, 13.304], [-5.435, -5.504, 13.304], [-5.435, -0.0, 13.304], [0.0, 0.0, 13.304], [-9.294, -4.334, 13.635], [-9.301, 1.171, 13.627], [-3.856, -4.332, 13.633], [-3.862, 1.167, 13.616], [-14.737, -4.334, 13.655], [-9.736, -1.583, 13.595], [-9.721, 3.925, 13.617], [-4.282, -1.585, 13.616], [-9.719, -7.091, 13.603], [-4.29, -7.091, 13.598], [-8.164, -0.146, 15.288], [-13.588, -5.719, 15.242], [-2.78, -0.164, 15.251], [-8.147, -5.699, 15.239], [-13.61, -0.171, 15.262], [-10.82, -2.896, 15.239], [-10.821, 2.572, 15.246], [-5.421, -2.892, 15.241], [-5.418, 2.606, 15.249], [-5.405, -8.392, 15.243], [-5.804, -5.438, 15.262], [-5.794, 0.08, 15.28], [-11.253, 0.089, 15.302], [-0.451, 0.052, 15.261], [-11.282, -5.454, 15.238], [-7.76, -2.577, 15.245], [-7.795, 2.822, 15.291], [-2.308, -2.649, 15.281], [-7.744, -8.182, 15.269], [-13.181, -2.592, 15.247], [-9.711, -1.544, 16.852], [-9.69, 3.937, 16.845], [-4.257, -1.565, 16.868], [-9.658, -7.064, 16.788], [-4.278, -7.077, 16.909], [-9.256, -4.315, 16.941], [-9.312, 1.185, 17.24], [-3.822, -4.344, 17.106], [-3.837, 1.166, 17.138], [-14.735, -4.344, 16.938], [-10.751, -5.539, 17.131], [-10.824, -0.059, 17.216], [-5.383, -5.54, 17.178], [-5.373, -0.046, 17.197], [-10.806, 5.442, 17.116], [-8.084, -2.809, 17.169], [-8.086, 2.688, 17.238], [-2.666, -2.822, 17.179], [-8.092, -8.318, 17.209], [-13.524, -2.864, 17.137], [-6.52, -3.841, 17.307], [-6.543, 1.612, 17.401], [-11.98, 1.619, 17.443], [-6.494, -9.359, 17.43], [-11.955, -3.891, 17.311], [-7.063, -1.075, 17.525], [-12.37, -6.663, 17.538], [-1.591, -1.112, 17.56], [-7.042, -6.58, 17.531], [-12.5, -1.157, 17.584], [-9.489, -6.96, 21.615], [-9.816, -1.065, 21.372], [-4.269, -6.85, 21.604], [-4.23, -1.468, 20.85], [-9.494, 4.525, 20.899], [-3.705, -4.402, 19.829], [-4.126, 1.42, 20.004], [-9.809, 1.594, 19.845], [-15.894, -3.494, 19.344], [-9.59, -4.032, 20.163], [-10.835, -0.335, 19.222], [-10.726, 5.314, 19.136], [-5.376, -0.258, 19.189], [-10.651, -5.665, 19.084], [-5.409, -5.579, 19.16], [-8.341, -2.529, 19.12], [-8.289, 3.11, 19.197], [-2.882, -2.512, 19.18], [-8.334, -7.967, 19.133], [-13.775, -2.723, 19.119], [-8.175, 0.108, 20.41], [-12.862, -5.68, 20.894], [-2.442, -0.106, 20.601], [-8.023, -5.53, 20.754], [-13.302, -0.424, 20.748], [-6.364, -2.013, 21.124], [-11.123, -8.029, 20.578], [-11.343, 3.159, 20.825], [-6.095, -7.704, 20.792], [-11.389, -2.655, 20.798], [-7.101, -1.116, 19.674], [-12.113, -6.837, 19.665], [-1.441, -1.252, 19.654], [-7.023, -6.6, 19.692], [-12.348, -1.507, 19.671], [-13.749, -7.276, 24.221], [-17.014, -8.368, 23.221], [-17.709, -11.718, 24.228], [-12.497, -3.985, 22.519], [-19.483, -6.301, 24.143], [-20.262, -9.545, 24.042], [-20.777, -13.08, 24.606], [-16.263, -5.207, 24.194], [-22.061, -4.121, 24.19], [-22.867, -7.387, 23.484], [-23.406, -10.749, 24.055], [-18.813, -2.952, 24.334], [-14.517, -10.526, 24.261], [-25.958, -8.493, 24.241], [-21.514, -0.623, 24.429], [-12.437, -6.004, 27.158], [-15.722, -7.137, 26.868], [-16.411, -10.438, 27.054], [-17.167, -13.741, 26.856], [-18.222, -4.94, 27.101], [-18.961, -8.227, 26.805], [-19.639, -11.494, 27.24], [-14.965, -3.878, 27.259], [-20.75, -2.744, 27.121], [-21.5, -6.033, 26.981], [-22.17, -9.307, 26.858], [-17.502, -1.58, 27.114], [-24.012, -3.786, 27.024], [-24.754, -7.11, 27.106], [-25.436, -10.369, 27.077], [-11.061, -4.774, 30.24], [-14.322, -5.874, 30.24], [-15.047, -9.177, 30.24], [-15.771, -12.479, 30.24], [-16.858, -3.673, 30.24], [-17.583, -6.975, 30.24], [-18.308, -10.277, 30.24], [-19.032, -13.58, 30.24], [-19.394, -1.471, 30.24], [-20.119, -4.774, 30.24], [-20.844, -8.076, 30.24], [-21.568, -11.378, 30.24], [-22.655, -2.572, 30.24], [-23.38, -5.874, 30.24], [-24.105, -9.177, 30.24], [-13.718, -7.709, 33.1], [-16.979, -8.81, 33.1], [-17.704, -12.112, 33.1], [-12.994, -4.407, 33.1], [-19.515, -6.608, 33.1], [-20.24, -9.91, 33.1], [-20.965, -13.213, 33.1], [-16.254, -5.508, 33.1], [-22.052, -4.407, 33.1], [-22.776, -7.709, 33.1], [-23.501, -11.011, 33.1], [-18.791, -3.306, 33.1], [-14.443, -11.011, 33.1], [-26.037, -8.81, 33.1], [-21.327, -1.104, 33.1]]}, "structure_relaxed_by_DFT": {"cell_angstrom": [[-10.87, 5.504, 0.0], [-5.435, -11.008, 0.0], [0.0, 0.0, 38.6]], "elements": ["Ta", "Ta", "Ta", "Ta", "Ta", "O", "O", "O", "O", "O", "O", "O", "O", "O", "O", "Na", "Na", "Na", "Na", "Na", "Na", "Na", "Na", "Na", "Na", "O", "O", "O", "O", "O", "O", "O", "O", "O", "O", "O", "O", "O", "O", "O", "O", "O", "O", "O", "O", "Ta", "Ta", "Ta", "Ta", "Ta", "Ta", "Ta", "Ta", "Ta", "Ta", "O", "O", "O", "O", "O", "O", "O", "O", "O", "O", "Na", "Na", "Na", "Na", "Na", "Na", "Na", "Na", "Na", "Na", "O", "O", "O", "O", "O", "O", "O", "O", "O", "O", "O", "O", "O", "O", "O", "O", "O", "O", "O", "O", "Ta", "Ta", "Ta", "Ta", "Ta", "Ta", "Ta", "Ta", "Ta", "Ta", "O", "O", "O", "O", "O", "O", "O", "O", "O", "O", "Na", "Na", "Na", "Na", "Na", "Na", "Na", "Na", "Na", "Na", "O", "O", "O", "O", "O", "O", "O", "O", "O", "O", "O", "O", "O", "O", "O", "O", "O", "O", "O", "O", "Ta", "Ta", "Ta", "Ta", "Ta", "Ta", "Ta", "Ta", "Ta", "Ta", "O", "O", "O", "O", "O", "O", "O", "O", "O", "O", "Na", "Na", "Na", "Na", "Na", "Na", "Na", "Na", "Na", "Na", "O", "O", "O", "O", "O", "O", "O", "O", "O", "O", "O", "O", "O", "O", "O", "O", "O", "O", "O", "O", "Ta", "Ta", "Ta", "Ta", "Ta", "Pb", "Pb", "Pb", "Pb", "Pb", "Pb", "Pb", "Pb", "Pb", "Pb", "Pb", "Pb", "Pb", "Pb", "Pb", "Pb", "Pb", "Pb", "Pb", "Pb", "Pb", "Pb", "Pb", "Pb", "Pb", "Pb", "Pb", "Pb", "Pb", "Pb", "Pb", "Pb", "Pb", "Pb", "Pb", "Pb", "Pb", "Pb", "Pb", "Pb", "Pb", "Pb", "Pb", "Pb", "Pb", "Pb", "Pb", "Pb", "Pb", "Pb", "Pb", "Pb", "Pb", "Pb", "Pb", "Pb", "Pb", "Pb", "Pb", "Pb"], "positions_angstrom": [[-9.627, -6.979, 6.962], [-9.627, -1.475, 6.962], [-4.192, -6.979, 6.962], [-4.192, -1.475, 6.962], [-9.627, 4.029, 6.962], [-8.678, -5.856, 5.887], [-8.678, -0.352, 5.887], [-3.243, -5.856, 5.887], [-3.243, -0.352, 5.887], [-14.113, -5.856, 5.887], [-10.575, -2.632, 5.948], [-10.575, 2.871, 5.948], [-5.14, -2.632, 5.948], [-10.575, -8.136, 5.948], [-5.14, -8.136, 5.948], [-7.053, 1.205, 6.636], [-12.488, -4.299, 6.636], [-7.053, -9.802, 6.636], [-7.053, -4.299, 6.636], [-12.488, 1.205, 6.636], [-12.353, -1.523, 5.5], [-1.484, -1.523, 5.5], [-6.918, -1.523, 5.5], [-12.353, -7.027, 5.5], [-6.918, -7.027, 5.5], [-5.636, -5.732, 7.498], [-5.636, -0.229, 7.498], [-11.071, -0.229, 7.498], [-0.201, -0.229, 7.498], [-11.071, -5.732, 7.498], [-8.02, -2.534, 7.484], [-8.02, 2.97, 7.484], [-2.585, -2.534, 7.484], [-8.02, -8.038, 7.484], [-13.454, -2.534, 7.484], [-9.726, -1.62, 9.1], [-9.726, 3.884, 9.1], [-4.291, -1.62, 9.1], [-9.726, -7.124, 9.1], [-4.291, -7.124, 9.1], [-9.244, -4.371, 9.268], [-9.244, 1.133, 9.268], [-3.81, -4.371, 9.268], [-3.81, 1.133, 9.268], [-14.679, -4.371, 9.268], [-10.811, -5.419, 9.435], [-10.811, 0.085, 9.435], [-5.376, -5.419, 9.435], [-5.376, 0.085, 9.435], [-16.246, -5.419, 9.435], [-8.075, -2.694, 9.454], [-8.075, 2.81, 9.454], [-2.64, -2.694, 9.454], [-8.075, -8.197, 9.454], [-13.51, -2.694, 9.454], [-6.566, -3.924, 9.598], [-6.566, 1.579, 9.598], [-12.001, 1.579, 9.598], [-6.566, -9.428, 9.598], [-12.001, -3.924, 9.598], [-6.96, -1.195, 9.819], [-12.394, -6.698, 9.819], [-1.525, -1.195, 9.819], [-6.96, -6.698, 9.819], [-12.394, -1.195, 9.819], [-8.126, -5.342, 11.366], [-8.126, 0.162, 11.366], [-2.691, -5.342, 11.366], [-2.691, 0.162, 11.366], [-13.561, -5.342, 11.366], [-5.452, -2.559, 11.358], [-10.887, -8.063, 11.358], [-10.887, 2.945, 11.358], [-5.452, -8.063, 11.358], [-10.887, -2.559, 11.358], [-10.468, -0.11, 11.372], [-15.902, -5.614, 11.372], [-5.033, -0.11, 11.372], [-10.468, -5.614, 11.372], [-5.033, -5.614, 11.372], [-8.55, -2.819, 11.369], [-8.55, 2.685, 11.369], [-3.115, -2.819, 11.369], [-8.55, -8.323, 11.369], [-13.985, -2.819, 11.369], [-7.011, -1.162, 13.015], [-12.446, -6.666, 13.015], [-1.576, -1.162, 13.015], [-7.011, -6.666, 13.015], [-12.446, -1.162, 13.015], [-6.576, -3.914, 13.015], [-6.576, 1.59, 13.015], [-12.01, 1.59, 13.015], [-6.576, -9.417, 13.015], [-12.01, -3.914, 13.015], [-8.152, -2.752, 13.304], [-8.152, 2.752, 13.304], [-2.717, -2.752, 13.304], [-8.152, -8.256, 13.304], [-13.587, -2.752, 13.304], [-10.87, -5.504, 13.304], [-10.87, 0.0, 13.304], [-5.435, -5.504, 13.304], [-5.435, 0.0, 13.304], [0.0, 0.0, 13.304], [-9.292, -4.344, 13.622], [-9.295, 1.162, 13.616], [-3.854, -4.343, 13.619], [-3.858, 1.161, 13.612], [-14.732, -4.344, 13.635], [-9.738, -1.595, 13.57], [-9.731, 3.915, 13.594], [-4.294, -1.594, 13.584], [-9.726, -7.098, 13.586], [-4.296, -7.1, 13.579], [-8.173, -0.181, 15.275], [-13.596, -5.725, 15.241], [-2.773, -0.195, 15.25], [-8.156, -5.709, 15.244], [-13.598, -0.199, 15.248], [-10.836, -2.911, 15.234], [-10.84, 2.554, 15.235], [-5.42, -2.904, 15.236], [-5.424, 2.589, 15.238], [-5.408, -8.415, 15.238], [-5.828, -5.447, 15.233], [-5.808, 0.059, 15.252], [-11.258, 0.058, 15.259], [-0.448, 0.06, 15.239], [-11.289, -5.452, 15.224], [-7.76, -2.599, 15.227], [-7.772, 2.839, 15.25], [-2.31, -2.632, 15.245], [-7.739, -8.173, 15.247], [-13.189, -2.622, 15.235], [-9.703, -1.562, 16.807], [-9.684, 3.923, 16.786], [-4.25, -1.567, 16.818], [-9.667, -7.074, 16.749], [-4.276, -7.082, 16.835], [-9.278, -4.332, 16.929], [-9.303, 1.161, 17.106], [-3.839, -4.344, 16.966], [-3.84, 1.162, 17.097], [-14.744, -4.352, 16.942], [-10.77, -5.567, 17.133], [-10.817, -0.074, 17.194], [-5.359, -5.549, 17.149], [-5.372, -0.066, 17.182], [-10.806, 5.41, 17.114], [-8.103, -2.835, 17.165], [-8.097, 2.657, 17.202], [-2.673, -2.846, 17.171], [-8.095, -8.331, 17.19], [-13.538, -2.877, 17.152], [-6.53, -3.864, 17.293], [-6.536, 1.601, 17.341], [-11.978, 1.601, 17.361], [-6.504, -9.372, 17.411], [-11.972, -3.908, 17.326], [-7.046, -1.114, 17.505], [-12.396, -6.678, 17.507], [-1.579, -1.147, 17.515], [-7.034, -6.587, 17.488], [-12.482, -1.169, 17.529], [-9.418, -7.055, 21.373], [-9.781, -1.217, 21.261], [-4.22, -6.926, 21.307], [-4.211, -1.331, 20.945], [-9.548, 4.473, 20.923], [-3.996, -4.184, 20.164], [-4.097, 1.393, 19.96], [-9.746, 1.53, 20.039], [-15.922, -3.559, 19.387], [-9.706, -4.035, 20.152], [-10.808, -0.296, 19.17], [-10.72, 5.28, 19.099], [-5.356, -0.257, 19.151], [-10.664, -5.731, 19.075], [-5.357, -5.602, 19.122], [-8.367, -2.561, 19.098], [-8.303, 3.014, 19.141], [-2.898, -2.56, 19.132], [-8.362, -7.943, 19.097], [-13.848, -2.633, 19.099], [-8.071, -0.025, 20.52], [-12.917, -5.771, 20.856], [-2.406, -0.128, 20.6], [-8.019, -5.475, 20.662], [-13.328, -0.271, 20.679], [-6.207, -2.218, 20.957], [-11.16, -8.1, 20.545], [-11.346, 3.123, 20.766], [-6.17, -7.704, 20.75], [-11.49, -2.582, 20.745], [-7.039, -1.21, 19.659], [-12.149, -6.902, 19.64], [-1.438, -1.305, 19.643], [-7.025, -6.568, 19.628], [-12.391, -1.406, 19.644], [-13.643, -7.485, 23.955], [-16.939, -8.638, 23.595], [-17.656, -11.913, 23.979], [-12.695, -4.148, 22.652], [-19.394, -6.428, 23.988], [-20.207, -9.713, 23.899], [-20.804, -13.133, 24.247], [-16.101, -5.264, 23.939], [-21.959, -4.255, 23.941], [-22.767, -7.594, 23.505], [-23.424, -10.874, 23.831], [-18.695, -3.128, 24.01], [-14.324, -10.792, 24.055], [-25.988, -8.654, 24.0], [-21.463, -0.811, 24.131], [-12.398, -6.06, 26.781], [-15.669, -7.2, 26.581], [-16.373, -10.463, 26.669], [-17.12, -13.76, 26.729], [-18.138, -4.97, 26.813], [-18.898, -8.249, 26.658], [-19.61, -11.532, 26.8], [-14.881, -3.932, 26.841], [-20.685, -2.8, 26.768], [-21.463, -6.068, 26.687], [-22.137, -9.348, 26.591], [-17.475, -1.602, 26.773], [-23.968, -3.814, 26.767], [-24.656, -7.18, 26.731], [-25.418, -10.418, 26.728], [-11.088, -4.593, 29.773], [-14.349, -5.694, 29.773], [-15.073, -8.996, 29.773], [-15.798, -12.298, 29.773], [-16.885, -3.492, 29.773], [-17.61, -6.794, 29.773], [-18.334, -10.097, 29.773], [-19.059, -13.399, 29.773], [-19.421, -1.291, 29.773], [-20.146, -4.593, 29.773], [-20.871, -7.895, 29.773], [-21.595, -11.197, 29.773], [-22.682, -2.391, 29.773], [-23.407, -5.694, 29.773], [-24.131, -8.996, 29.773], [-13.745, -7.528, 32.633], [-17.006, -8.629, 32.633], [-17.73, -11.931, 32.633], [-13.02, -4.226, 32.633], [-19.542, -6.427, 32.633], [-20.267, -9.73, 32.633], [-20.991, -13.032, 32.633], [-16.281, -5.327, 32.633], [-22.078, -4.226, 32.633], [-22.803, -7.528, 32.633], [-23.528, -10.83, 32.633], [-18.817, -3.125, 32.633], [-14.47, -10.83, 32.633], [-26.064, -8.629, 32.633], [-21.354, -0.924, 32.633]]}, "notes_on_the_results": {"warnings": ["The film wasn't laid on the reconstruction whose surface energy is given, but on a costlier one. On the lower one its height, its structure and any barrier could differ a good deal.", "In every placing that PET-MAD tried, some atom left its layer, so this interface is not abrupt."], "why_null": "Values of work_of_adhesion_J_per_m2, work_to_part_J_per_m2, work_to_part_before_sides_relax_J_per_m2, work_to_part_by_PET_MAD_J_per_m2, given_back_as_sides_relax_J_per_m2, contact_angle_degrees, electron_barrier_with_HSE06_edges_eV and barrier_range_over_the_middle_atoms_eV that aren't known to be sound are left out."}, "run_times": ["search of a film's placings with PET-MAD (260 atoms): 416 s on 16 vCPUs (AMD EPYC).", "r²SCAN+rVV10 relaxation of a slab (260 atoms): 763 s on 60 vCPUs (AMD EPYC).", "r²SCAN+rVV10 relaxation of a slab, 4 runs (60 to 200 atoms): 38 to 1,034 s each on 16 vCPUs (AMD EPYC).", "r²SCAN+rVV10 levels of a slab (260 atoms): 170 s on 60 vCPUs (Intel Xeon)."]}